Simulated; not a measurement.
{"formula": "Na2Ca3Br8", "space_group": "C2/m", "property": "phonon spectrum", "method": {"name": "harmonic phonons by finite displacements in r²SCAN+rVV10", "program": "The DFT code for the forces and phonopy 4.13 for the interpolation, with our own scripts for the force constants and sums", "known_error": "In our tests of r²SCAN on insulators without moments, the highest optical frequency at Γ, without any longitudinal shift, was typically 1.3% from the measured one (91 crystals) and the entropy at 298 K 1.2% (62), with nine in ten within about 6 and 4%, but one soft polar mode was 30% too low."}, "notes": ["The force constants are from frozen waves at 6 distinct wavevectors, on a superlattice that is at least 14 Å across.", "The LO–TO splitting is from Born charges and ε∞ found by perturbation theory with r²SCAN.", "The optical frequencies at Γ are without the shift of the longitudinal modes.", "The sums over the modes are given whether or not the crystal survives to each temperature, and leave out anharmonicity and thermal expansion.", "An instability between the calculated wavevectors could be missed, as could a weak one to a uniform strain.", "The Debye temperature is that of a Debye spectrum with the same mean frequency, and can lie far from the usual one, which rests on the sound waves.", "The dispersion's lines are in the reciprocal axes of the conventional cell, and run from Γ up to the wave that doubles the primitive cell. A point with * is interpolated, which is least sure for the lowest branches, and can make a real mode imaginary. At ζ = 0 the longitudinal modes have their shift for that direction.", "Wavevectors q are in the reciprocal axes of the conventional cell.", "The remaining notes are on the crystal's structure and ground state.", "The gap of a halide in r²SCAN+rVV10 is typically 25 to 35% too narrow, by our tests."], "caution": "The crystal's structure or ground state is in some doubt; see the notes after the results.", "values": {"has_imaginary_modes": false, "highest_frequency_cm-1": 262, "optical_frequencies_at_gamma_cm-1": [39, 48, 49, 50, 56, 63, 64, 65, 76, 81, 85, 88, 93, 97, 98, 99, 105, 108, 118, 124, 126, 148, 150, 156, 160, 165, 171, 177, 179, 187, 192, 199, 202, 231, 235, 240], "highest_longitudinal_frequency_at_gamma_cm-1": 261, "frequencies_at_zone_boundary_cm-1": {"q = (1, 0, 0)": [15, 25, 34, 41, 41, 44, 51, 60, 62, 65, 76, 76, 76, 85, 93, 94, 98, 99, 102, 105, 113, 114, 117, 128, 139, 154, 159, 164, 172, 177, 177, 182, 184, 187, 200, 211, 235, 236, 262], "q = (1/2, 1/2, 0)": [23, 31, 35, 38, 41, 52, 55, 57, 62, 66, 71, 75, 77, 81, 94, 95, 97, 99, 104, 106, 109, 114, 121, 126, 147, 148, 155, 163, 166, 172, 179, 182, 192, 202, 206, 225, 230, 230, 243], "q = (1/2, 1/2, 1/2)": [25, 36, 38, 39, 41, 46, 50, 59, 64, 65, 72, 74, 74, 80, 88, 95, 99, 100, 107, 108, 112, 115, 116, 125, 144, 147, 156, 167, 167, 172, 174, 189, 193, 200, 207, 220, 221, 230, 248], "q = (1, 0, 1/2)": [28, 31, 32, 38, 41, 42, 48, 58, 63, 65, 67, 72, 75, 76, 90, 93, 93, 97, 99, 106, 114, 121, 124, 127, 140, 155, 160, 164, 167, 171, 173, 177, 188, 202, 209, 226, 228, 229, 251], "q = (0, 0, 1/2)": [29, 33, 37, 38, 39, 39, 43, 56, 59, 64, 69, 71, 81, 86, 94, 95, 96, 99, 105, 110, 111, 113, 121, 126, 148, 150, 156, 156, 173, 173, 174, 177, 188, 199, 212, 215, 231, 238, 252]}, "dispersion_cm-1": {"(ζ, 0, 0)": {"ζ = 0": [0, 0, 0, 39, 48, 50, 52, 56, 64, 64, 65, 76, 81, 85, 88, 93, 97, 98, 103, 105, 108, 118, 124, 126, 150, 156, 157, 165, 168, 171, 177, 182, 187, 192, 202, 204, 231, 238, 261], "ζ = 1/2*": [12, 14, 33, 40, 42, 49, 50, 55, 61, 64, 71, 75, 81, 85, 90, 93, 97, 99, 103, 106, 111, 116, 121, 125, 145, 156, 157, 164, 171, 172, 177, 182, 187, 188, 202, 207, 233, 236, 262], "ζ = 1": [15, 25, 34, 41, 41, 44, 51, 60, 62, 65, 76, 76, 76, 85, 93, 94, 98, 99, 102, 105, 113, 114, 117, 128, 139, 154, 159, 164, 172, 177, 177, 182, 184, 187, 200, 211, 235, 236, 262]}, "(0, ζ, 0)": {"ζ = 0": [0, 0, 0, 39, 48, 49, 50, 56, 63, 65, 65, 76, 81, 85, 88, 93, 97, 98, 99, 105, 108, 119, 124, 126, 148, 150, 159, 160, 165, 171, 177, 179, 192, 199, 199, 231, 235, 240, 250], "ζ = 1/2*": [21, 29, 36, 37, 39, 51, 53, 61, 62, 67, 71, 73, 78, 83, 93, 93, 98, 99, 101, 109, 111, 114, 120, 126, 141, 153, 154, 163, 167, 170, 179, 182, 192, 202, 206, 219, 230, 237, 243], "ζ = 1": [15, 25, 34, 41, 41, 44, 51, 60, 62, 65, 76, 76, 76, 85, 93, 94, 98, 99, 102, 105, 113, 114, 117, 128, 139, 154, 159, 164, 172, 177, 177, 182, 184, 187, 200, 211, 235, 236, 262]}, "(0, 0, ζ)": {"ζ = 0": [0, 0, 0, 39, 48, 50, 50, 56, 63, 64, 65, 76, 82, 85, 89, 93, 97, 98, 101, 105, 108, 118, 124, 126, 148, 150, 156, 164, 165, 171, 177, 187, 191, 192, 202, 231, 235, 238, 248], "ζ = 1/4*": [14, 18, 34, 40, 44, 47, 49, 56, 56, 58, 68, 76, 79, 88, 92, 94, 98, 98, 105, 109, 110, 117, 119, 126, 148, 149, 156, 159, 170, 172, 177, 180, 188, 193, 210, 223, 233, 238, 250], "ζ = 1/2": [29, 33, 37, 38, 39, 39, 43, 56, 59, 64, 69, 71, 81, 86, 94, 95, 96, 99, 105, 110, 111, 113, 121, 126, 148, 150, 156, 156, 173, 173, 174, 177, 188, 199, 212, 215, 231, 238, 252]}}, "density_of_states": {"bin_width_cm-1": 20, "percent_of_modes": [1, 9, 12, 11, 13, 12, 4, 8, 10, 7, 5, 6, 3, 0]}, "mean_frequency_cm-1": 119, "mean_frequency_by_element_cm-1": {"Na": 142, "Ca": 180, "Br": 91}, "debye_temperature_of_the_mean_frequency_K": 229, "widest_gap_cm-1": 11, "branch_groups": [{"branches": 24, "range_cm-1": [0, 128], "kinetic_energy_percent": {"Br": 86}}, {"branches": 15, "range_cm-1": [139, 262], "kinetic_energy_percent": {"Ca": 49, "Na": 29, "Br": 22}}], "zero_point_energy_meV_per_atom": 22.2, "vibrational_free_energy_meV_per_atom": {"50 K": 21, "100 K": 13, "200 K": -15, "298 K": -54, "600 K": -220, "1000 K": -500}, "vibrational_entropy_J_per_K_mol_atoms": {"50 K": 8.3, "100 K": 19.1, "200 K": 34.0, "298 K": 43.4, "600 K": 60.5, "1000 K": 73.2}, "isochoric_heat_capacity_J_per_K_mol_atoms": {"50 K": 11.8, "100 K": 19.1, "200 K": 23.1, "298 K": 24.1, "600 K": 24.7, "1000 K": 24.9}, "isochoric_specific_heat_at_298_K_J_per_g_K": 0.389, "mean_on_site_force_constant_N_per_m": {"Na": 29, "Ca": 87, "Br": 49}, "rms_displacement_along_one_axis_at_298_K_Å": {"Na": 0.2, "Ca": 0.163, "Br": 0.178}, "rms_displacement_along_one_axis_at_0_K_Å": {"Na": 0.08, "Ca": 0.058, "Br": 0.056}, "rms_displacement_by_axis_at_298_K_Å": {"Na": {"a": 0.197, "b": 0.179, "c": 0.223}, "Ca": {"a": 0.18, "b": 0.157, "c": 0.152}, "Br": {"a": 0.181, "b": 0.171, "c": 0.184}}}, "structure": {"cell": {"a": 13.383, "b": 8.446, "c": 7.217, "beta": 92.49}, "sites": [["Na", "4i", 0.2825, 0, 0.9769], ["Ca", "2a", 0, 0, 0], ["Ca", "4h", 0, 0.2547, 0.5], ["Br", "4i", 0.1198, 0, 0.3385], ["Br", "4i", 0.3789, 0, 0.6369], ["Br", "8j", 0.126, 0.2319, 0.8375]], "relaxed_in": "r²SCAN+rVV10", "starting_structure": "a calculated one from the Alexandria database"}, "ground_state": {"method": "r²SCAN+rVV10", "program": "dft", "energy_above_hull_meV_per_atom": 19, "magnetic_order": "none"}, "notes_on_the_results": {"notes": ["The zone's boundary is listed only where a wave doubles the cell. The softest mode there has 77% of its kinetic energy on Br and 16% on Ca, and moves the atoms mostly along c.", "The remaining notes are on the crystal's structure and ground state.", "The crystal's relaxation moved far from the starting structure."]}, "run_times": {"this_property": ["r²SCAN+rVV10 single point, 27 runs (13 atoms, 32 k-points): 29 to 43 s each on 4 vCPUs (Intel Xeon), summing to 16 min.", "r²SCAN+rVV10 single point, 79 runs (26 atoms, 16 k-points): 11 to 34 s each on 16 vCPUs, summing to 27 min.", "r²SCAN DFPT permittivity and Born charges with their ground state (13 atoms, 30 k-points, further k-points of its own for the field's response): 30 s on 16 vCPUs (Intel Xeon).", "phonopy, phonon spectrum and thermal properties from given force constants (13 atoms): 2 s on 4 vCPUs (AMD EPYC).", "phonopy, phonon density of states from given force constants (13 atoms): 1 s on 4 vCPUs (AMD EPYC).", "phonopy, phonon dispersion from given force constants (13 atoms): 1 s on 4 vCPUs (AMD EPYC).", "Together these used 8.4 vCPU-hours."]}}